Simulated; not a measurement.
{"series": "Crystals of M(C16H20)(Me)2 (C16H20 is CC(C)(c1ccc[cH-]1)C(C)(C)c1ccc[cH-]1; Me is [CH3-])", "what_changes": "the metal M, or the crystal's form", "about": "These values are gathered from the members' own records, and the series may have further members that aren't given here. A pair of members is compared in the methods that have both. The methods disagree on it if two put it in opposite orders, each by more than any stated margin, and it's otherwise too close to tell if one is within that margin. Signs are counted likewise. A percentage is null where the mean size is within the margin. Agreement between methods doesn't show that they're right.", "quantities": [{"quantity": "the static energy of sublimation, in kJ/mol", "methods_and_checks": ["Plane-wave PAW DFT in VASP 6.6.1, at 520 eV, without spin–orbit coupling. rev-vdW-DF2 relaxed the crystal, with its cell and in its starting symmetry unless a mode at Γ proved clearly unstable, and the free molecule. r²SCAN-D4, r²SCAN+rVV10 and, in all but the dearest crystals, PBE0-D4 are single points on those structures. The compound is taken to stay this crystal and to evaporate whole: melting, other crystal forms, the loss of a ligand and decomposition weren't calculated, so a value doesn't show that it can be sublimed. In a check against measurements, rev-vdW-DF2 met our marks for enthalpies and temperatures, but missed our mark for changes between like compounds. They're mostly halides, carbonyls, cyclopentadienyls and β-diketonates, with no amide or alkoxide. Some vibrations, single points and gases' shapes were redone after its first scores. On 69 measured crystals the enthalpy's mean error was 13% in rev-vdW-DF2, 13% in r²SCAN-D4, 19% in r²SCAN+rVV10 and 11% in PBE0-D4, with biases of +8%, +3%, +17% and +3%. Part of that is the measurements', as two of one compound differ by 13% on average, in the 39 that have several. In rev-vdW-DF2 the change between 92 like pairs was off by 14 kJ/mol (81% of its mean size), with the right sign in 40 of the 53 changes of 10 kJ/mol or more. On 29, the kelvins at which a measured pressure is reached were off by 8%, 12%, 8% and 12%, in that order of methods, and the pressures by a mean 1.0, 1.6, 1.0 and 1.7 powers of ten. For the 16 metal-organics, hypothetical packings included, log10 of the calculated pressure over the measured one averaged +1.2, +1.9, +0.1 and +2.4, and 9 M(acac)3's entropies of sublimation were 12 to 20% too high, which r²SCAN+rVV10's high enthalpies offset. Hypothetical packings were off by 24% in 25 enthalpies and 15% in 6 temperatures, in rev-vdW-DF2. The worst temperature, ZrBr4's, was off by -44%."], "members": [{"member": "Mo(C16H20)(Me)2 in P2_1/c, hypothetical, packed as its analogue in COD 7028095", "rev-vdW-DF2": 118.1, "r²SCAN-D4": 103.9, "r²SCAN+rVV10": 122.4, "PBE0-D4": 100.2}, {"member": "W(C16H20)(Me)2 in P2_1/c, COD 7028095", "rev-vdW-DF2": 119.2, "r²SCAN-D4": 105.3, "r²SCAN+rVV10": 123.6, "PBE0-D4": 103.0}], "agreement": {"margin": 2.0, "all methods": {"on_each_member's_sign": {"agree": 2, "disagree": 0}, "on_each_pair's_order": {"agree": 0, "disagree": 0, "too_close_to_tell": 1}}, "r²SCAN-D4 against rev-vdW-DF2": {"on_each_member's_sign": {"agree": 2, "disagree": 0}, "on_each_pair's_order": {"agree": 0, "disagree": 0, "too_close_to_tell": 1}, "mean_difference": -14.0, "mean_absolute_difference_as_percent_of_the_mean_size": 11.8, "mean_absolute_difference_in_changes_between_members_as_percent_of_their_mean_size": null}, "r²SCAN+rVV10 against rev-vdW-DF2": {"on_each_member's_sign": {"agree": 2, "disagree": 0}, "on_each_pair's_order": {"agree": 0, "disagree": 0, "too_close_to_tell": 1}, "mean_difference": 4.35, "mean_absolute_difference_as_percent_of_the_mean_size": 3.7, "mean_absolute_difference_in_changes_between_members_as_percent_of_their_mean_size": null}, "PBE0-D4 against rev-vdW-DF2": {"on_each_member's_sign": {"agree": 2, "disagree": 0}, "on_each_pair's_order": {"agree": 0, "disagree": 0, "too_close_to_tell": 1}, "mean_difference": -17.0, "mean_absolute_difference_as_percent_of_the_mean_size": 14.4, "mean_absolute_difference_in_changes_between_members_as_percent_of_their_mean_size": null}}}]}